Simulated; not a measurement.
{"formula": "BaAgAuBi2", "space_group": "P2_1/m", "property": "surface energy and work function", "of": {"face": "(0 0 1)", "terminations": ["Ba, with Bi at 1.36 Å beneath it as cut", "Ag, with 2 Bi at 1.57 Å beneath it as cut"]}, "method": {"name": "r²SCAN+rVV10 on a slab", "program": "dft", "known_error": "In our r²SCAN tests, work functions were 0.2 eV too low on average and up to 0.7 (37 faces of 16 crystals), and five elements' mean surface energies within 21% of measurement; compounds' are untested."}, "notes": ["The surface stress is rough: in our test on one face of a metal, it went from 0.8 to 1.9 N/m with the mesh and the thickness.", "The cut breaks 16.1 Ba–Ag (3.75 to 3.85 Å), 16.1 Ba–Bi (3.84 to 3.98 Å) and 4.0 Ag–Bi (2.81 Å) bonds per nm², for the two new faces together.", "The slab's two sides differ, so its energy and stress are their means, and any pair of numbers is in the order of the terminations.", "The slab is bare and stoichiometric. A learned potential (PET-OMat) chose its cut and starting positions, from which r²SCAN+rVV10 relaxed it, with its middle held. A reconstruction may have been missed, and no other thickness was tried.", "The values leave out spin–orbit coupling."], "structure": {"cell": {"a": 5.081, "b": 4.876, "c": 11.518, "beta": 91.23}, "sites": [["Ba", "2e", 0.2286, 0.25, 0.2391], ["Ag", "2e", 0.2506, 0.25, 0.6365], ["Au", "2e", 0.8275, 0.25, 0.0016], ["Bi", "2e", 0.3186, 0.25, 0.8788], ["Bi", "2e", 0.7475, 0.25, 0.5031]], "relaxed_in": "r²SCAN+rVV10", "starting_structure": "a calculated one, made by putting other elements into a structure from the Materials Project or the Crystallography Open Database and relaxing it with the learned potential PET-OMat", "slab": {"atoms": 10, "thickness_A": 11.5, "surface_cell": {"a": 4.88, "b": 5.08, "gamma": 90.0}}}, "values": {"mean_surface_energy_J_per_m2": 0.74, "work_function_eV": [2.66, 3.95], "mean_tensile_surface_stress_averaged_over_directions_N_per_m": 0.0, "outer_atoms_move_out_from_slab_middle_A": [{"Ba": -0.43}, {"Ag": -0.19}]}, "ground_state": {"method": "r²SCAN+rVV10", "program": "dft", "energy_above_hull_meV_per_atom": 52, "magnetic_order": "none"}, "notes_on_the_results": {"notes": ["Another cut of this face gives 0.85 J/m², as the mean of its two sides."]}, "run_times": {"this_property": ["The learned potential PET-OMat, first guess at the structure, which DFT may not use (10 atoms): 9 s on 4 vCPUs (AMD EPYC).", "The learned potential PET-OMat, screening and relaxations of candidate slabs, 4 runs (at most 112 atoms): from 29 s (1 face) to 3.7 min (15 faces) on 16 vCPUs, summing to 5.7 min.", "r²SCAN+rVV10 relaxation in a fixed cell, 5 runs (cell with vacuum): from 33 s (10 atoms, 64 k-points, 5 steps) to 2.2 min (30 atoms, 32 k-points, 5 steps) on 16 vCPUs, summing to 5.6 min.", "r²SCAN+rVV10 single point, 9 runs: from 38 s (10 atoms, 132 k-points, cell with vacuum) to 88 s (20 atoms, 396 k-points) on 16 vCPUs, summing to 9.3 min.", "Together these used 5.5 vCPU-hours.", "These runs were for 5 cuts of its faces together."]}}